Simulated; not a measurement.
{"formula": "Cs2AgCeCl6", "space_group": "Fm-3m", "property": "refractive index and optical absorption", "method": {"name": "r²SCAN+U by independent particles, moved to HSE06's gap, without excitons, local fields, phonons or spin–orbit coupling", "program": "dft", "known_error": "We have no test on magnets, and in our tests on 54 other crystals with direct gaps over 1.2 eV, it missed the refractive index measured below the gap by 3% on average."}, "notes": ["Spin–orbit coupling, which is left out, splits a partly filled f shell, and may change the gap and this spectrum markedly.", "The onsets share the error of HSE06's gap. We have no test on such magnets, and in our tests on 44 magnetic insulators of 3d metals HSE06 missed the measured gap by 0.7 eV on average.", "The remaining notes are on the crystal's structure and ground state.", "In our tests on UO₂, CeO₂ and CeF₃, the gap in r²SCAN+U was about 1 to 3 eV too narrow (against the measured gaps in Chen and Kaltsoyannis, J. Phys. Chem. C 126, 11426, 2022; Lukens et al., Chemical Science, 2023; and Itoh et al., Journal of Luminescence, 2009).", "r²SCAN+U can choose the wrong magnetic order, or give one to a crystal that really has none."], "caution": "Some of these results are doubtful; see the notes after them.", "values": {"refractive_index_at_long_wavelengths": 1.65, "electronic_permittivity": 2.71, "refractive_index_at_589_nm": 1.66, "abbe_number": 55, "onset_of_direct_absorption_at_1_per_μm_eV": 5.91, "onset_above_band_gap_eV": 1.17, "onset_of_direct_absorption_at_10_per_μm_eV": 6.14, "direct_absorption_at_589_nm_per_μm": 0, "efficiency_of_an_ideal_solar_cell_0.5_μm_thick_by_direct_absorption_percent": 0.0}, "structure": {"cell": {"a": 10.932}, "sites": [["Cs", "8c", 0.25, 0.25, 0.25], ["Ag", "4a", 0, 0, 0], ["Ce", "4b", 0.5, 0.5, 0.5], ["Cl", "24e", 0.249, 0, 0]], "relaxed_in": "r²SCAN+U (U = 1 eV on Ce)", "starting_structure": "a calculated one from the Materials Project"}, "ground_state": {"method": "r²SCAN+U", "program": "dft", "energy_above_hull_meV_per_atom": 4, "magnetic_order": "ferromagnetic", "kind_of_order_is_decided_in_this_method": false}, "notes_on_the_results": {"notes": ["Every transition is moved up by 2.65 eV, which makes the least direct gap 4.74 eV, as in HSE06. That is also its band gap.", "The transition across r²SCAN+U's least direct gap, at L, is forbidden or nearly so: its Kane energy 2|p|²/m is under 0.01 eV. No transition at that point up to 3.0 eV higher has a mean Kane energy of 1 eV.", "Direct absorption that is under 1 per μm, but can still matter in a thick piece, begins at the least direct gap of 4.74 eV.", "Up to 12 eV, the mean ε₂, smoothed by 0.1 eV, has peaks of 0.63 at 6.2 eV, 1.1 at 7.8 eV, 4.8 at 9.3 eV and 2.9 at 11.0 eV.", "The shift exceeds the gap that it corrects, so the strength of the absorption near the edge is uncertain. Where that absorption is strong, the index is uncertain too, even at long wavelengths. In a magnet one shift for all transitions is crude, and those within an ion's own shell, which colour many such crystals, are missing. r²SCAN+U misplaces the f levels of Ce, so the transitions from or to them are unreliable.", "The remaining notes are on the crystal's structure and ground state.", "The magnetic order is undecided, since the lowest states are too close to rank with confidence. The spins lie 7.7 Å or more apart and hardly couple, so they would be paramagnetic at all but the lowest temperatures."]}, "run_times": {"this_property": ["HSE06 single point with band energies (10 atoms, 3×3×3 k-mesh, bands at 3 k-points, spin-polarised): 1.7 min on 16 vCPUs (Intel Xeon).", "r²SCAN+U single point with independent-particle optics, 2 runs (10 atoms, 128 k-points, spin-polarised): 37 s (1 k-point for the optics, 32 empty bands) and 6.7 min (69 empty bands, k·p interpolation between the k-points) on 4 vCPUs.", "Together these used 57 vCPU-minutes."]}}